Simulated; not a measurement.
{"material": "Al₀.₆₈₇₅Ga₀.₃₁₂₅N/In₀.₁₂₅Al₀.₈₇₅N on AlN(10−10)", "family": "junctions of wurtzite nitrides and oxides", "design": {"substrate": "AlN", "face": "10-10", "first": "Al0.6875Ga0.3125N", "second": "In0.125Al0.875N"}, "junction": "Al₀.₆₈₇₅Ga₀.₃₁₂₅N/In₀.₁₂₅Al₀.₈₇₅N on AlN(10−10)", "substrate": "AlN", "face": "10-10", "method": "VASP. Each layer is strained to the substrate's lattice and relaxed in r²SCAN+rVV10. Its band edges are HSE06's, plus the shift that spin–orbit coupling gives the valence edge in r²SCAN. A superlattice of the two, relaxed in r²SCAN, lines them up. An alloy's conduction edge is the centre of its lowest unfolded valley.", "check_against_measurements": {"summary": "Against ten measured wurtzite junctions, all with GaN or ZnO as one side, changes in the barrier for holes were worse than predicting none. That comes from ScAlN on GaN, which missed a second-hand value (Jin et al., 2020, as quoted by Lonergan et al., 2026) by 0.79 eV. Our DFT code gives the same barrier within 0.01, and the cause is unchecked. Scandium was left out of these rules after that was seen. The other nine missed by 0.07 on average, where their measured barriers average only 0.11 and none is over 0.25, so they miss the bar too. Of four barriers for electrons, two came out at about half the measured value, and one at over twice it. Larger barriers are unchecked, and the gaps weren't scored.", "properties": {"barrier for electrons": {"bar": "missed, with only four measured junctions against the six needed, which were 0.18 eV off on barriers that average 0.33", "least_change_taken_as_resolved": "0.35 eV"}, "barrier for holes": {"bar": "missed, with an error in a change of 0.25 eV, or 0.09 without one junction with scandium, where predicting no change has 0.17 and the bar is half of that", "least_change_taken_as_resolved": "0.35 eV"}}, "failed": {"barrier for holes, counting one junction with scandium, which was then left out of the family": "an error in a change of 0.25 eV, against a bar of 0.09 and 0.17 for predicting no change"}}, "limits": "The atoms are at rest and the interfaces abrupt. Each layer is taken as coherent and uniform, whether or not it could be grown so. This method's gaps are mostly too small, by up to about 0.3 eV in cubic III–V compounds, 0.5 in cubic II–VI ones and 0.9 in ZnO, so it can close a narrow gap that is really open. An alloy's small cell can split its top valence bands without any strain, which lifts its valence edge. The small cell also mixes the valleys, so the conduction edge can lie 0.3 eV above the cell's lowest level, and is then uncertain by about 0.1.", "definition": "A barrier is the step in energy that a carrier meets in passing from the first layer into the second, as the mean of the superlattice's two interfaces. For electrons it is the second layer's conduction edge less the first's, and for holes the first layer's valence edge less the second's.", "barriers_eV": {"HSE06": {"electrons": -0.303, "holes": 0.053}, "HSE06 with spin–orbit coupling": {"electrons": -0.303, "holes": 0.046}}, "alignment_as_calculated": "of type II, with electrons in the second layer and holes in the first, whose edges lie 4.56 eV apart, though its smaller barrier is near enough to zero for the method's error to change the type", "first_layer": {"material": "Al0.6875Ga0.3125N", "cell": "one special quasirandom structure of 32 atoms", "unstrained_a_by_Vegards_law_A": 3.127, "mean_strain_in_plane_percent": -1.06, "strain_along_growth_axis_percent": 0.63, "mean_tensile_stress_in_plane_GPa": -4.9, "mean_bond_lengths_A": {"Al–N": 1.882, "Ga–N": 1.931}, "band_gap_eV": {"HSE06": 4.866, "HSE06 with spin–orbit coupling": 4.865}, "HSE06_valleys_above_conduction_edge_eV": {"Γ": [0.0], "U": [1.13, 1.2, 1.14], "K": [1.49], "M": [1.78, 2.01, 1.79]}, "r2SCAN_splitting_of_top_two_valence_bands_by_strain_and_the_cells_low_symmetry_eV": 0.041, "structure_before_relaxing": {"cell_A": [[9.94, 0.0, 0.0], [0.0, 6.204, 0.0], [0.0, -3.102, 5.451]], "symbols": ["Al", "N", "Al", "N", "Al", "N", "Al", "N", "Al", "N", "Ga", "N", "Ga", "N", "Al", "N", "Al", "N", "Ga", "N", "Al", "N", "Ga", "N", "Al", "N", "Ga", "N", "Al", "N", "Al", "N"], "positions_A": [[1.242, -0.0, 1.817], [3.106, -0.0, 1.817], [3.728, 1.551, 0.908], [0.621, 1.551, 0.908], [1.242, -1.551, 4.542], [3.106, -1.551, 4.542], [3.728, -0.0, 3.634], [0.621, -0.0, 3.634], [1.242, 3.102, 1.817], [3.106, 3.102, 1.817], [3.728, 4.653, 0.908], [0.621, 4.653, 0.908], [1.242, 1.551, 4.542], [3.106, 1.551, 4.542], [3.728, 3.102, 3.634], [0.621, 3.102, 3.634], [6.212, -0.0, 1.817], [8.076, -0.0, 1.817], [8.698, 1.551, 0.908], [5.591, 1.551, 0.908], [6.212, -1.551, 4.542], [8.076, -1.551, 4.542], [8.698, -0.0, 3.634], [5.591, -0.0, 3.634], [6.212, 3.102, 1.817], [8.076, 3.102, 1.817], [8.698, 4.653, 0.908], [5.591, 4.653, 0.908], [6.212, 1.551, 4.542], [8.076, 1.551, 4.542], [8.698, 3.102, 3.634], [5.591, 3.102, 3.634]]}, "structure_after_relaxing": {"cell_A": [[9.94, 0.0, 0.0], [0.0, 6.204, 0.0], [0.0, -3.102, 5.45]], "symbols": ["Al", "N", "Al", "N", "Al", "N", "Al", "N", "Al", "N", "Ga", "N", "Ga", "N", "Al", "N", "Al", "N", "Ga", "N", "Al", "N", "Ga", "N", "Al", "N", "Ga", "N", "Al", "N", "Al", "N"], "positions_A": [[1.247, 0.004, 1.819], [3.126, 0.033, 1.845], [3.707, 1.553, 0.905], [0.695, 1.551, 0.897], [1.245, -1.555, 4.541], [3.136, -1.554, 4.548], [3.719, -0.007, 3.631], [0.674, -0.036, 3.606], [1.233, 3.099, 1.827], [3.114, 3.067, 1.85], [3.725, 4.649, 0.912], [0.677, 4.655, 0.941], [1.238, 1.559, 4.539], [3.173, 1.553, 4.509], [3.722, 3.108, 3.629], [0.616, 3.142, 3.607], [6.166, 0.007, 1.821], [8.036, 0.006, 1.824], [8.685, 1.551, 0.902], [5.592, 1.554, 0.9], [6.167, -1.553, 4.545], [8.047, -1.586, 4.534], [8.673, -0.006, 3.631], [5.602, -0.002, 3.627], [6.182, 3.094, 1.824], [8.059, 3.095, 1.865], [8.67, 4.651, 0.908], [5.662, 4.65, 0.901], [6.179, 1.553, 4.535], [8.063, 1.584, 4.527], [8.671, 3.106, 3.632], [5.599, 3.104, 3.624]]}}, "second_layer": {"material": "In0.125Al0.875N", "cell": "one special quasirandom structure of 32 atoms", "unstrained_a_by_Vegards_law_A": 3.157, "mean_strain_in_plane_percent": -1.79, "strain_along_growth_axis_percent": 1.2, "mean_tensile_stress_in_plane_GPa": -7.7, "mean_bond_lengths_A": {"Al–N": 1.887, "In–N": 2.077}, "band_gap_eV": {"HSE06": 4.615, "HSE06 with spin–orbit coupling": 4.607}, "HSE06_valleys_above_conduction_edge_eV": {"Γ": [0.0], "U": [1.31, 1.42, 1.31], "K": [1.63], "M": [1.98, 2.3, 1.98]}, "r2SCAN_splitting_of_top_two_valence_bands_by_strain_and_the_cells_low_symmetry_eV": 0.019, "structure_before_relaxing": {"cell_A": [[9.94, 0.0, 0.0], [0.0, 6.204, 0.0], [0.0, -3.102, 5.528]], "symbols": ["In", "N", "Al", "N", "Al", "N", "In", "N", "Al", "N", "Al", "N", "Al", "N", "Al", "N", "Al", "N", "Al", "N", "Al", "N", "Al", "N", "Al", "N", "Al", "N", "Al", "N", "Al", "N"], "positions_A": [[1.242, -0.0, 1.843], [3.106, -0.0, 1.843], [3.728, 1.551, 0.921], [0.621, 1.551, 0.921], [1.242, -1.551, 4.606], [3.106, -1.551, 4.606], [3.728, -0.0, 3.685], [0.621, -0.0, 3.685], [1.242, 3.102, 1.843], [3.106, 3.102, 1.843], [3.728, 4.653, 0.921], [0.621, 4.653, 0.921], [1.242, 1.551, 4.606], [3.106, 1.551, 4.606], [3.728, 3.102, 3.685], [0.621, 3.102, 3.685], [6.212, -0.0, 1.843], [8.076, -0.0, 1.843], [8.698, 1.551, 0.921], [5.591, 1.551, 0.921], [6.212, -1.551, 4.606], [8.076, -1.551, 4.606], [8.698, -0.0, 3.685], [5.591, -0.0, 3.685], [6.212, 3.102, 1.843], [8.076, 3.102, 1.843], [8.698, 4.653, 0.921], [5.591, 4.653, 0.921], [6.212, 1.551, 4.606], [8.076, 1.551, 4.606], [8.698, 3.102, 3.685], [5.591, 3.102, 3.685]]}, "structure_after_relaxing": {"cell_A": [[9.94, 0.0, 0.0], [0.0, 6.204, 0.0], [0.0, -3.102, 5.534]], "symbols": ["In", "N", "Al", "N", "Al", "N", "In", "N", "Al", "N", "Al", "N", "Al", "N", "Al", "N", "Al", "N", "Al", "N", "Al", "N", "Al", "N", "Al", "N", "Al", "N", "Al", "N", "Al", "N"], "positions_A": [[1.189, -0.0, 1.853], [3.286, -0.0, 1.716], [3.752, 1.565, 0.901], [0.55, 1.685, 0.845], [1.162, -1.562, 4.637], [3.042, -1.672, 4.714], [3.759, -0.0, 3.719], [0.564, 0.0, 3.831], [1.211, 3.102, 1.834], [3.135, 3.102, 1.859], [3.752, 4.639, 0.901], [0.55, 4.519, 0.845], [1.162, 1.562, 4.637], [3.042, 1.673, 4.714], [3.677, 3.102, 3.705], [0.629, 3.102, 3.655], [6.237, 0.0, 1.814], [8.132, -0.0, 1.841], [8.637, 1.576, 0.911], [5.648, 1.563, 0.887], [6.246, -1.576, 4.612], [8.109, -1.579, 4.624], [8.616, 0.0, 3.705], [5.865, 0.0, 3.668], [6.184, 3.102, 1.854], [8.058, 3.102, 1.874], [8.637, 4.628, 0.911], [5.648, 4.641, 0.887], [6.246, 1.576, 4.612], [8.109, 1.579, 4.624], [8.68, 3.102, 3.672], [5.586, 3.102, 3.678]]}}, "superlattice_before_relaxing": {"cell_A": [[9.94, 0.0, 0.0], [0.0, 6.204, 0.0], [0.0, 0.0, 21.968]], "symbols": ["Al", "N", "Al", "N", "Al", "N", "Al", "N", "Al", "N", "Ga", "N", "Ga", "N", "Al", "N", "Al", "N", "Ga", "N", "Al", "N", "Ga", "N", "Al", "N", "Ga", "N", "Al", "N", "Al", "N", "Al", "N", "Al", "N", "Al", "N", "Al", "N", "Al", "N", "Ga", "N", "Ga", "N", "Al", "N", "Al", "N", "Ga", "N", "Al", "N", "Ga", "N", "Al", "N", "Ga", "N", "Al", "N", "Al", "N", "In", "N", "Al", "N", "Al", "N", "In", "N", "Al", "N", "Al", "N", "Al", "N", "Al", "N", "Al", "N", "Al", "N", "Al", "N", "Al", "N", "Al", "N", "Al", "N", "Al", "N", "Al", "N", "In", "N", "Al", "N", "Al", "N", "In", "N", "Al", "N", "Al", "N", "Al", "N", "Al", "N", "Al", "N", "Al", "N", "Al", "N", "Al", "N", "Al", "N", "Al", "N", "Al", "N", "Al", "N"], "positions_A": [[1.247, 0.004, 1.819], [3.126, 0.033, 1.845], [3.707, 1.553, 0.905], [0.695, 1.551, 0.897], [1.245, 4.649, 4.541], [3.136, 4.65, 4.548], [3.719, 6.197, 3.631], [0.674, 6.168, 3.606], [1.233, 3.099, 1.827], [3.114, 3.067, 1.85], [3.725, 4.649, 0.912], [0.677, 4.655, 0.941], [1.238, 1.559, 4.539], [3.173, 1.553, 4.509], [3.722, 3.108, 3.629], [0.616, 3.142, 3.607], [6.166, 0.007, 1.821], [8.036, 0.006, 1.824], [8.685, 1.551, 0.902], [5.592, 1.554, 0.9], [6.167, 4.651, 4.545], [8.047, 4.618, 4.534], [8.673, 6.198, 3.631], [5.602, 6.202, 3.627], [6.182, 3.094, 1.824], [8.059, 3.095, 1.865], [8.67, 4.651, 0.908], [5.662, 4.65, 0.901], [6.179, 1.553, 4.535], [8.063, 1.584, 4.527], [8.671, 3.106, 3.632], [5.599, 3.104, 3.624], [1.247, 3.106, 7.27], [3.126, 3.135, 7.295], [3.707, 4.655, 6.356], [0.695, 4.653, 6.348], [1.245, 1.547, 9.992], [3.136, 1.548, 9.998], [3.719, 3.095, 9.081], [0.674, 3.066, 9.057], [1.233, 6.201, 7.277], [3.114, 6.169, 7.3], [3.725, 1.547, 6.362], [0.677, 1.553, 6.391], [1.238, 4.661, 9.989], [3.173, 4.655, 9.96], [3.722, 0.006, 9.079], [0.616, 0.04, 9.058], [6.166, 3.109, 7.271], [8.036, 3.108, 7.274], [8.685, 4.653, 6.352], [5.592, 4.656, 6.35], [6.167, 1.549, 9.995], [8.047, 1.516, 9.984], [8.673, 3.096, 9.081], [5.602, 3.1, 9.078], [6.182, 6.196, 7.274], [8.059, 6.197, 7.316], [8.67, 1.549, 6.358], [5.662, 1.548, 6.351], [6.179, 4.655, 9.985], [8.063, 4.686, 9.977], [8.671, 0.004, 9.082], [5.599, 0.002, 9.074], [1.189, 6.204, 12.754], [3.286, -0.0, 12.617], [3.752, 1.565, 11.802], [0.55, 1.685, 11.746], [1.162, 4.642, 15.537], [3.042, 4.532, 15.614], [3.759, -0.0, 14.619], [0.564, -0.0, 14.732], [1.211, 3.102, 12.735], [3.135, 3.102, 12.759], [3.752, 4.639, 11.802], [0.55, 4.519, 11.746], [1.162, 1.562, 15.537], [3.042, 1.673, 15.614], [3.677, 3.102, 14.606], [0.629, 3.102, 14.556], [6.237, -0.0, 12.715], [8.132, -0.0, 12.742], [8.637, 1.576, 11.812], [5.648, 1.563, 11.788], [6.246, 4.628, 15.513], [8.109, 4.625, 15.525], [8.616, -0.0, 14.606], [5.865, 0.0, 14.569], [6.184, 3.102, 12.755], [8.058, 3.102, 12.775], [8.637, 4.628, 11.812], [5.648, 4.641, 11.788], [6.246, 1.576, 15.513], [8.109, 1.579, 15.525], [8.68, 3.102, 14.572], [5.586, 3.102, 14.578], [1.189, 3.102, 18.287], [3.286, 3.102, 18.15], [3.752, 4.667, 17.336], [0.55, 4.787, 17.28], [1.162, 1.54, 21.071], [3.042, 1.43, 21.148], [3.759, 3.102, 20.153], [0.564, 3.102, 20.266], [1.211, 6.204, 18.269], [3.135, -0.0, 18.293], [3.752, 1.537, 17.336], [0.55, 1.417, 17.28], [1.162, 4.664, 21.071], [3.042, 4.775, 21.148], [3.677, -0.0, 20.139], [0.629, 0.0, 20.09], [6.237, 3.102, 18.248], [8.132, 3.102, 18.276], [8.637, 4.678, 17.345], [5.648, 4.665, 17.321], [6.246, 1.526, 21.046], [8.109, 1.523, 21.059], [8.616, 3.102, 20.14], [5.865, 3.102, 20.103], [6.184, -0.0, 18.289], [8.058, 6.204, 18.308], [8.637, 1.526, 17.345], [5.648, 1.539, 17.321], [6.246, 4.678, 21.046], [8.109, 4.681, 21.059], [8.68, -0.0, 20.106], [5.586, 0.0, 20.112]]}, "superlattice_after_relaxing": {"cell_A": [[9.94, 0.0, 0.0], [0.0, 6.204, 0.0], [0.0, 0.0, 21.968]], "symbols": ["Al", "N", "Al", "N", "Al", "N", "Al", "N", "Al", "N", "Ga", "N", "Ga", "N", "Al", "N", "Al", "N", "Ga", "N", "Al", "N", "Ga", "N", "Al", "N", "Ga", "N", "Al", "N", "Al", "N", "Al", "N", "Al", "N", "Al", "N", "Al", "N", "Al", "N", "Ga", "N", "Ga", "N", "Al", "N", "Al", "N", "Ga", "N", "Al", "N", "Ga", "N", "Al", "N", "Ga", "N", "Al", "N", "Al", "N", "In", "N", "Al", "N", "Al", "N", "In", "N", "Al", "N", "Al", "N", "Al", "N", "Al", "N", "Al", "N", "Al", "N", "Al", "N", "Al", "N", "Al", "N", "Al", "N", "Al", "N", "Al", "N", "In", "N", "Al", "N", "Al", "N", "In", "N", "Al", "N", "Al", "N", "Al", "N", "Al", "N", "Al", "N", "Al", "N", "Al", "N", "Al", "N", "Al", "N", "Al", "N", "Al", "N", "Al", "N"], "positions_A": [[1.241, -0.001, 1.848], [3.119, 0.033, 1.899], [3.695, 1.527, 0.937], [0.67, 1.534, 0.944], [1.239, 4.648, 4.544], [3.132, 4.647, 4.559], [3.72, 6.197, 3.66], [0.659, 6.164, 3.621], [1.223, 3.105, 1.823], [3.111, 3.069, 1.847], [3.698, 4.676, 0.927], [0.675, 4.671, 0.934], [1.229, 1.557, 4.536], [3.169, 1.557, 4.521], [3.715, 3.109, 3.631], [0.609, 3.144, 3.606], [6.152, 0.005, 1.808], [8.017, 0.002, 1.811], [8.673, 1.548, 0.89], [5.589, 1.553, 0.866], [6.163, 4.649, 4.544], [8.04, 4.617, 4.536], [8.66, 6.198, 3.627], [5.602, 6.202, 3.624], [6.168, 3.098, 1.802], [8.046, 3.101, 1.847], [8.671, 4.657, 0.888], [5.647, 4.653, 0.86], [6.176, 1.555, 4.533], [8.058, 1.587, 4.529], [8.661, 3.108, 3.624], [5.594, 3.105, 3.611], [1.247, 3.107, 7.244], [3.127, 3.138, 7.291], [3.708, 4.656, 6.361], [0.69, 4.657, 6.343], [1.232, 1.574, 9.961], [3.132, 1.566, 9.985], [3.722, 3.099, 9.07], [0.668, 3.069, 9.005], [1.231, 6.199, 7.28], [3.115, 6.165, 7.313], [3.724, 1.545, 6.372], [0.674, 1.547, 6.386], [1.24, 4.63, 9.971], [3.193, 4.635, 9.998], [3.717, -0.001, 9.1], [0.622, 0.033, 9.065], [6.168, 3.109, 7.276], [8.033, 3.109, 7.292], [8.679, 4.655, 6.362], [5.594, 4.658, 6.354], [6.186, 1.552, 10.002], [8.058, 1.518, 10.041], [8.672, 3.101, 9.107], [5.607, 3.099, 9.086], [6.182, 6.196, 7.287], [8.06, 6.198, 7.342], [8.665, 1.549, 6.369], [5.663, 1.546, 6.355], [6.183, 4.652, 10.003], [8.062, 4.686, 10.041], [8.669, 0.002, 9.121], [5.6, 0.002, 9.093], [1.172, 6.211, 12.727], [3.267, 0.0, 12.536], [3.761, 1.59, 11.766], [0.57, 1.705, 11.699], [1.174, 4.639, 15.538], [3.053, 4.539, 15.599], [3.747, 0.0, 14.56], [0.581, 0.001, 14.726], [1.222, 3.095, 12.738], [3.14, 3.101, 12.758], [3.776, 4.614, 11.782], [0.546, 4.5, 11.752], [1.175, 1.563, 15.541], [3.053, 1.664, 15.597], [3.687, 3.102, 14.602], [0.636, 3.099, 14.558], [6.255, 0.005, 12.726], [8.155, 0.005, 12.757], [8.647, 1.583, 11.824], [5.648, 1.565, 11.823], [6.246, 4.631, 15.514], [8.113, 4.627, 15.524], [8.63, 0.001, 14.615], [5.856, 0.001, 14.572], [6.196, 3.099, 12.777], [8.07, 3.099, 12.794], [8.631, 4.624, 11.832], [5.661, 4.641, 11.83], [6.247, 1.574, 15.515], [8.113, 1.577, 15.525], [8.688, 3.101, 14.583], [5.593, 3.102, 14.59], [1.185, 3.102, 18.331], [3.281, 3.101, 18.152], [3.752, 4.666, 17.328], [0.561, 4.778, 17.286], [1.179, 1.509, 21.107], [3.051, 1.409, 21.155], [3.758, 3.093, 20.166], [0.567, 3.096, 20.338], [1.218, 6.205, 18.265], [3.138, 0.004, 18.278], [3.753, 1.54, 17.325], [0.56, 1.427, 17.286], [1.166, 4.692, 21.094], [3.028, 4.791, 21.098], [3.688, 0.006, 20.115], [0.626, 0.004, 20.084], [6.239, 3.102, 18.245], [8.14, 3.102, 18.267], [8.645, 4.676, 17.338], [5.649, 4.663, 17.319], [6.228, 1.521, 21.039], [8.096, 1.519, 21.002], [8.62, 3.098, 20.125], [5.86, 3.102, 20.096], [6.187, 0.001, 18.275], [8.061, 6.205, 18.284], [8.645, 1.528, 17.337], [5.649, 1.542, 17.319], [6.242, 4.683, 21.027], [8.108, 4.684, 20.995], [8.683, 0.003, 20.069], [5.589, 0.0, 20.091]]}, "run_times": ["r²SCAN+rVV10 relaxation of a strained layer in VASP, 2 runs (32 atoms): 772 to 995 s each on 16 vCPUs (AMD EPYC).", "r²SCAN and HSE06 levels of a strained layer in VASP, 2 runs (32 atoms): 691 to 2,074 s each on 16 vCPUs (AMD EPYC, Intel Xeon).", "r²SCAN levels of a strained layer, without and with spin–orbit coupling, in VASP, 2 runs (32 atoms): 476 to 490 s each on 16 vCPUs (AMD EPYC, Intel Xeon).", "r²SCAN relaxation of the superlattice in VASP, 2 runs (128 atoms): 3,137 to 4,453 s each on 60 vCPUs (AMD EPYC)."]}